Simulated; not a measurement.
{"formula": "ScAuGaAl", "space_group": "Pmmm", "property": "electric field gradients and quadrupole couplings", "method": {"name": "r²SCAN", "program": "dft", "known_error": "These runs use's own PAW data, which differ from the ground state's."}, "notes": ["The gradients are for atoms at rest. Vzz is the tensor's principal value of largest size. A coupling is the size of eQVzz/h, for the isotope's tabulated quadrupole moment Q (Stone, IAEA, INDC(NDS)-0833, 2021).", "Spin–orbit coupling is left out, which can move the gradients at and beside Au. In our tests it moved some heavy elements' by next to nothing, and Bi's in Bi₂Se₃ by over half."], "caution": "Some of these results are doubtful; see the notes after them.", "structure": {"cell": {"a": 4.006, "b": 4.098, "c": 4.196}, "sites": [["Sc", "1a", 0, 0, 0], ["Au", "1d", 0.5, 0, 0.5], ["Ga", "1f", 0.5, 0.5, 0], ["Al", "1g", 0, 0.5, 0.5]], "relaxed_in": "r²SCAN", "starting_structure": "a calculated one from the Alexandria database"}, "values": {"sites": {"Sc": {"Vzz_1e21_V_per_m2": 0.48, "asymmetry": 0.73, "isotope": "45Sc", "quadrupole_coupling_size_MHz": 2.57, "highest_NQR_line_MHz": 0.519}, "Au": {"Vzz_1e21_V_per_m2": -5.83, "asymmetry": 0.39, "Vzz_axis": "along a", "isotope": "197Au", "quadrupole_coupling_size_MHz": 77.1, "highest_NQR_line_MHz": 39.5}, "Ga": {"Vzz_1e21_V_per_m2": 6.8, "asymmetry": 0.93, "isotope": "69Ga", "quadrupole_coupling_size_MHz": 28.1, "highest_NQR_line_MHz": 16.0}, "Al": {"Vzz_1e21_V_per_m2": 1.86, "asymmetry": 0.0, "isotope": "27Al", "quadrupole_coupling_size_MHz": 6.58, "highest_NQR_line_MHz": 1.97}}}, "ground_state": {"method": "r²SCAN", "program": "dft", "energy_above_hull_meV_per_atom": 106, "magnetic_order": "none"}, "notes_on_the_results": {"notes": ["By Löwdin's projections in the DFT code, Au's d orbitals hold 9.54 electrons, and dxy + dx²−y² − (dxz + dyz)/2 − dz² is +0.02, with z along the axis of Vzz. These counts move charge from anions to cations, so they compare only between sites with like neighbours, and to about 0.03 electron. A positive imbalance makes Vzz more positive, but uneven p orbitals, which aren't counted, often outweigh it.", "The gradient at Au is less sure than the known error says. Those of linear gold(I) were 11 to 38% too small, and those of square-planar gold(III) up to 1.9 mm/s off, most of all where the measured one is near zero.", "At Sc, Ga and Al, a coarser mesh of k-points may change the gradient by up to a quarter, or by 0.04 × 10²¹ V/m² where it is small.", "Where the asymmetry is near 1, Vzz's sign and axis say little."]}, "run_times": {"this_property": ["r²SCAN single point with electric field gradients (4 atoms, 14,440 k-points): 2.6 min on 4 vCPUs (Intel Xeon).", "r²SCAN single point with electric field gradients on a coarser k-mesh as a check (4 atoms, 5,488 k-points): 36 s on 4 vCPUs (Intel Xeon).", "r²SCAN single point (4 atoms, 3,120 k-points): 27 s on 4 vCPUs (AMD EPYC).", "Together these used 14 vCPU-minutes."]}}